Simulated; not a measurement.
{"formula": "K3LiSi4", "space_group": "Pnma", "property": "band gap under pressure", "method": {"name": "r²SCAN, from cells of slightly less and more volume with the shape and atoms relaxed, at 0 K", "program": "dft", "known_error": "In our tests of r²SCAN on nine mostly stiff crystals without moments, the gap's dE/d ln V was on average 1.0 eV from the measured one and its dE/dP 7 meV per GPa, though a soft crystal's error per GPa can be many times that."}, "notes": ["The remaining notes are on the crystal's structure and ground state.", "The gap in r²SCAN is typically 20 to 30% too narrow, by our tests."], "caution": "Some of these results are doubtful; see the notes after them.", "structure": {"cell": {"a": 7.636, "b": 9.715, "c": 12.281}, "sites": [["K", "4c", 0.1529, 0.25, 0.4006], ["K", "8d", 0.1559, 0.054, 0.6933], ["Li", "4a", 0, 0, 0], ["Si", "4c", 0.0124, 0.25, 0.916], ["Si", "4c", 0.1387, 0.25, 0.0982], ["Si", "8d", 0.2162, 0.6285, 0.4507]], "relaxed_in": "r²SCAN", "starting_structure": "a calculated one from the Materials Project"}, "values": {"gap_slope_with_pressure_meV_per_GPa": null, "gap_slope_with_log_volume_eV": null, "least_direct_gap_slope_with_log_volume_eV": null, "hydrostatic_bulk_modulus_GPa": 19.9}, "ground_state": {"method": "r²SCAN", "program": "dft", "energy_above_hull_meV_per_atom": 4, "band_gap_eV": 1.94, "magnetic_order": "none"}, "notes_on_the_results": {"notes": ["With 2% less and more volume (steps of 0.02 in ln V), and the shape and atoms relaxed, the pressure changes by +0.42 and −0.38 GPa, which is a bulk modulus of 19.9 GPa. Each 1% of volume changes a by 0.33%, b by 0.33% and c by 0.34%.", "The r²SCAN gap changes by +25 meV when squeezed and by −36 meV when stretched. Those make no single slope. The squeezed side alone gives a dE/d ln V of −1.27 eV and the stretched side −1.80, and neither counts as a result.", "The least direct gap changes by +17 meV when squeezed and by −40 meV when stretched. Those make no single slope. The squeezed side alone gives a dE/d ln V of −0.85 eV and the stretched side −2.02, and neither counts as a result."]}, "run_times": {"this_property": ["r²SCAN relaxation in a fixed cell, 8 runs (32 atoms, 54 k-points): from 11 s (1 step) to 29 s (4 steps) on 16 vCPUs (AMD EPYC), summing to 2.7 min.", "r²SCAN single point with band energies, 3 runs (32 atoms, 12 k-points, bands at 22 k-points): 11 to 16 s each on 16 vCPUs (AMD EPYC), summing to 40 s.", "Together these used 53 vCPU-minutes."]}}